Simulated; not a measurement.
{"series": "Exchange of Cl in GeCl4 with a co-reactant, in the gas", "what_changes": "the co-reactant", "about": "These values are gathered from the members' own records, and the series may have further members that aren't given here. A pair of members is compared in the methods that have both. The methods disagree on it if two put it in opposite orders, each by more than any stated margin, and it's otherwise too close to tell if one is within that margin. Signs are counted likewise. A percentage is null where the mean size is within the margin. Agreement between methods doesn't show that they're right.", "quantities": [{"quantity": "the reaction's enthalpy at 298 K, in kJ/mol", "methods_and_checks": ["Single points, in Gaussian bases, on PBE0-D3(BJ) structures, with shared vibrational and spin–orbit terms. CCSD(T) is in a triple-zeta basis, with MP2's correction to quadruple zeta. A member may never have been made. The check that follows covers only the members that are marked as within it. On 30 measured exchange enthalpies (nearly all the mean, per ligand, of replacing all of a centre's halides, methyls or hydrides with HF or water), ωB97M-V is off by a mean of 5 kJ/mol (11%), and passes the marks that were set beforehand."], "members": [{"member": "HF, which leaves F on the centre and gives H–Cl", "note": "It's within the check.", "ωB97M-V": 4.4, "PBE0-D3(BJ)": 11.2, "r²SCAN-D4": 0.9, "ωB97M(2)": 3.5, "CCSD(T)": 6.9}, {"member": "NH3, which leaves NH2 on the centre and gives H–Cl", "ωB97M-V": 36.5, "PBE0-D3(BJ)": 38.6, "r²SCAN-D4": 38.1, "ωB97M(2)": 35.5, "CCSD(T)": 33.1}, {"member": "H2O, which leaves OH on the centre and gives H–Cl", "ωB97M-V": 24.7, "PBE0-D3(BJ)": 29.0, "r²SCAN-D4": 22.8, "ωB97M(2)": 22.7, "CCSD(T)": 22.6}, {"member": "H2S, which leaves SH on the centre and gives H–Cl", "ωB97M-V": 14.8, "PBE0-D3(BJ)": 11.1, "r²SCAN-D4": 13.9, "ωB97M(2)": 14.0, "CCSD(T)": 13.1}], "agreement": {"margin": 4.0, "all methods": {"on_each_member's_sign": {"agree": 3, "disagree": 0, "too_close_to_tell": 1}, "on_each_pair's_order": {"agree": 5, "disagree": 0, "too_close_to_tell": 1}}, "PBE0-D3(BJ) against ωB97M-V": {"on_each_member's_sign": {"agree": 4, "disagree": 0}, "on_each_pair's_order": {"agree": 5, "disagree": 0, "too_close_to_tell": 1}, "mean_difference": 2.38, "mean_absolute_difference_as_percent_of_the_mean_size": 21.0, "mean_absolute_difference_in_changes_between_members_as_percent_of_their_mean_size": 31.7}, "r²SCAN-D4 against ωB97M-V": {"on_each_member's_sign": {"agree": 3, "disagree": 0, "too_close_to_tell": 1}, "on_each_pair's_order": {"agree": 6, "disagree": 0}, "mean_difference": -1.17, "mean_absolute_difference_as_percent_of_the_mean_size": 9.8, "mean_absolute_difference_in_changes_between_members_as_percent_of_their_mean_size": 15.3}, "ωB97M(2) against ωB97M-V": {"on_each_member's_sign": {"agree": 3, "disagree": 0, "too_close_to_tell": 1}, "on_each_pair's_order": {"agree": 6, "disagree": 0}, "mean_difference": -1.18, "mean_absolute_difference_as_percent_of_the_mean_size": 5.8, "mean_absolute_difference_in_changes_between_members_as_percent_of_their_mean_size": 3.5}, "CCSD(T) against ωB97M-V": {"on_each_member's_sign": {"agree": 4, "disagree": 0}, "on_each_pair's_order": {"agree": 6, "disagree": 0}, "mean_difference": -1.17, "mean_absolute_difference_as_percent_of_the_mean_size": 12.1, "mean_absolute_difference_in_changes_between_members_as_percent_of_their_mean_size": 17.0}}}, {"quantity": "the saddle point's enthalpy over the separate reactants at 298 K, in kJ/mol", "methods_and_checks": ["Single points, in Gaussian bases, on PBE0-D3(BJ) structures, with shared vibrational and spin–orbit terms. CCSD(T) is in a triple-zeta basis, with MP2's correction to quadruple zeta. A member may never have been made. The check that follows covers only the members that are marked as within it. A check on 9 measured activation energies (of β-hydride elimination from alkyls of B, Al and Ga, and of the decay of SiH4, Si2H6 and GeH4) missed its marks, as only 5 gave a saddle in PBE0. With ωB97M-V added for such saddles, 9 of the same cases give one, and ωB97M-V is off by a mean of 10 kJ/mol (6.3%), and most on Si2H6, whose saddle lies under its products. Its changes between like molecules are 83% off, and too few are clear for a verdict. Any complex of the two reactants isn't calculated here. Where a Lewis acid meets a base such as NH3 or H2O, the barrier from their complex can be higher by 100 kJ/mol or more."], "members": [{"member": "HF, which leaves F on the centre and gives H–Cl", "ωB97M-V": 112.0, "PBE0-D3(BJ)": 107.9, "r²SCAN-D4": 94.2, "ωB97M(2)": 119.8, "CCSD(T)": 127.7}, {"member": "NH3, which leaves NH2 on the centre and gives H–Cl", "ωB97M-V": 67.8, "PBE0-D3(BJ)": 58.5, "r²SCAN-D4": 57.7, "ωB97M(2)": 70.9, "CCSD(T)": 72.1}, {"member": "H2O, which leaves OH on the centre and gives H–Cl", "ωB97M-V": 91.4, "PBE0-D3(BJ)": 85.1, "r²SCAN-D4": 76.9, "ωB97M(2)": 96.4, "CCSD(T)": 100.8}, {"member": "H2S, which leaves SH on the centre and gives H–Cl", "ωB97M-V": 132.4, "PBE0-D3(BJ)": 108.7, "r²SCAN-D4": 106.1, "ωB97M(2)": 137.8, "CCSD(T)": 139.1}], "agreement": {"margin": 4.0, "all methods": {"on_each_member's_sign": {"agree": 4, "disagree": 0}, "on_each_pair's_order": {"agree": 5, "disagree": 0, "too_close_to_tell": 1}}, "PBE0-D3(BJ) against ωB97M-V": {"on_each_member's_sign": {"agree": 4, "disagree": 0}, "on_each_pair's_order": {"agree": 5, "disagree": 0, "too_close_to_tell": 1}, "mean_difference": -10.9, "mean_absolute_difference_as_percent_of_the_mean_size": 10.8, "mean_absolute_difference_in_changes_between_members_as_percent_of_their_mean_size": 28.8}, "r²SCAN-D4 against ωB97M-V": {"on_each_member's_sign": {"agree": 4, "disagree": 0}, "on_each_pair's_order": {"agree": 6, "disagree": 0}, "mean_difference": -17.2, "mean_absolute_difference_as_percent_of_the_mean_size": 17.0, "mean_absolute_difference_in_changes_between_members_as_percent_of_their_mean_size": 24.2}, "ωB97M(2) against ωB97M-V": {"on_each_member's_sign": {"agree": 4, "disagree": 0}, "on_each_pair's_order": {"agree": 6, "disagree": 0}, "mean_difference": 5.33, "mean_absolute_difference_as_percent_of_the_mean_size": 5.3, "mean_absolute_difference_in_changes_between_members_as_percent_of_their_mean_size": 6.8}, "CCSD(T) against ωB97M-V": {"on_each_member's_sign": {"agree": 4, "disagree": 0}, "on_each_pair's_order": {"agree": 6, "disagree": 0}, "mean_difference": 9.02, "mean_absolute_difference_as_percent_of_the_mean_size": 8.9, "mean_absolute_difference_in_changes_between_members_as_percent_of_their_mean_size": 17.2}}}]}